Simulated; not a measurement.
{"formula": "WNi2Zn", "space_group": "P4/mmm", "property": "optical response and colour of a metal", "method": {"name": "r²SCAN", "program": "dft", "known_error": "In our tests on 21 metals, its reflectance near 633 nm missed the measured one by 4 percentage points in the median, but by 19 to 28 in copper, TiN and AuAl₂, and in an earlier test by 38 in VN."}, "notes": ["The spectrum is that of independent particles, without local fields or spin–orbit coupling. The free electrons' damping isn't calculated, but taken as 0.1 eV. The transitions between bands are smeared by 0.1 eV, and their lifetimes, which would smooth peaks and dips, are left out.", "A reflectance is a flat surface's at normal incidence, and the colour is that of its mirror reflection in daylight. They and ε are means over polarisations. The film is free-standing and has that mean ε, and the sunlight is AM1.5G. The sphere is far smaller than the wavelength, and a value for a range is a mean over photon energy. The dip is the lowest clear local minimum from 390 to 750 nm, and its place is only rough.", "The lowest plasmon is taken as the first energy at which ε₁ rises through zero with an ε₂ under 2, or under 5 if that zero is sharp. The strongest peak of energy loss can lie far higher. Over 8 eV ε₁ often grazes zero, so the plasmon can be many eV wide, and another zero could have counted. Its energy hasn't been tested against measurement."], "structure": {"cell": {"a": 2.655, "c": 6.992}, "sites": [["W", "1a", 0, 0, 0], ["Ni", "2h", 0.5, 0.5, 0.2623], ["Zn", "1b", 0, 0, 0.5]], "relaxed_in": "r²SCAN", "starting_structure": "a calculated one from the Alexandria database"}, "values": {"unscreened_plasma_energy_of_free_electrons_eV": 5.61, "least_unscreened_plasma_energy_over_polarisations_eV": 4.58, "polarisation_of_plasmon_and_onset": "across c", "lowest_plasmon_eV": 15.82, "interband_onset_eV": null, "reflectance_percent": {"450 nm": 48, "550 nm": 56, "633 nm": 61, "650 nm": 61}, "permittivity_at_633_nm": {"ε1": -5.6, "ε2": 23}, "dip_in_reflectance": {"wavelength_nm": 460, "reflectance_percent": 48}, "interband_ε2": {"0.5 eV": 46, "0.75 eV": 38, "1 eV": 33, "1.25 eV": 29, "1.5 eV": 28, "2 eV": 21, "3 eV": 17, "5 eV": 12}, "plasmonic_quality_−ε1/ε2_at_633_nm": 0.25, "colour_CIELAB": {"L*": 80, "a*": 2, "b*": 7, "C*": 8}, "sunlight_absorbed_by_an_opaque_piece_percent": 38, "daylight_through_a_10_nm_film_percent": 24, "width_of_hyperbolic_range_eV": 0.0, "absorption_of_a_small_sphere_in_water_um2_per_um3": {"400 to 700 nm": 14, "700 to 1350 nm": 4.7}, "mean_interband_ε2_from_800_to_2500_nm": 34}, "ground_state": {"method": "r²SCAN", "program": "dft", "energy_above_hull_meV_per_atom": 58, "magnetic_order": "none"}, "notes_on_the_results": {"notes": ["The free electrons' plasma energy is 5.61 eV (6.1 across c and 4.6 along c). The plasmon is given for light polarised across c, where the crystal conducts best. That polarisation's ε₁ first rises through zero at 2.62 eV, but with an ε₂ of 15 that is too damped to count as a plasmon. The lowest zero that is sharp, or has little loss, is the plasmon at 15.82 eV.", "Up to 8 eV, the mean ε₂ of the transitions between bands has a local peak of 20 at 3.4 eV. For light polarised across c, the ε₂ of the transitions between bands is already over 1 at 0.3 eV, the lowest energy that is looked at, so no onset is given. A clear window, in which it stays under 1 just above the plasmon, is looked for only where the plasmon lies under 5 eV.", "The absorption of a small sphere of it in water has no strong, clear peak between 0.5 and 5 eV, but rises to 43 μm² per μm³ by 5 eV. The sphere's plasmon needs ε₁ near −3.5 and a small ε₂.", "From 2.32 eV to 2.62 eV, ε₁ is negative for one polarisation and positive for another, and that is the widest of several such stretches. But to count as hyperbolic it has to be larger in size than ε₂ in both, and no such range is 0.05 eV wide. Within that stretch it comes nearest at 2.47 eV, where ε is −2.4 + 16i across c and 2.2 + 15i along c."]}, "run_times": {"this_property": ["r²SCAN single point with independent-particle optics (4 atoms, 1,152 k-points, 64 bands, k·p interpolation between the k-points): 51 s on 4 vCPUs (AMD EPYC)."]}}